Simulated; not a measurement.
{"formula": "YbP5", "space_group": "P2_1", "property": "orbital make-up of the electronic states", "method": {"name": "r²SCAN, with Löwdin's projections of the states", "program": "our DFT code", "known_error": "In our tests on 61 crystals, our DFT code and VASP agreed within 0.05 eV on a centre and 1 point on a share nine times in ten, but another choice of orbitals often changes a share by 10 to 60% of itself, and typically moves a centre by 0.1 eV, or by 0.3 for an early metal's d and 0.7 for a metal's p."}, "notes": ["Our DFT code projects the states on free atoms' orbitals, made orthogonal by Löwdin's method, and our own script averages over energy, so counts and shares are approximate.", "A shell's centre is the mean energy of the middle 80% of its filled states, over all its element's atoms, and its marks are the means around their 10% and 90% points. Its count includes its share of the bonds, so a formally empty shell has one too.", "Energies are from the Fermi level, and states are counted down to −12 eV, or −17 for Yb 5d and P 3p. A shell may have gaps between its marks, so its centre is a mean and needn't be a level. Weight in a distant band can pull a mark far out, and the centre too.", "Densities of states are of both spins, and are converged to about 5%, except beside narrow peaks and in dips. Those at the Fermi level are averaged over about 0.1 eV, so beside a steep edge they take in its tail.", "The rest of the states lies in shells that aren't named, such as most elements' outer s, or in no orbital, as between the atoms. Most metals' empty p shells aren't projected on, so their neighbours' counts and shares take in part of that weight.", "The d shell of Yb is wide enough to take in part of the neighbours' states, so its weight in the filled states and at the Fermi level can be too high.", "These states are calculated without spin–orbit coupling, which would split Yb 4f.", "The remaining notes are on the crystal's structure and ground state.", "r²SCAN binds trivalent Yb too weakly, by about 0.6 eV for each Yb atom beyond its usual error, and divalent YbCl₂ by 0.4, in our tests against measurement. It also puts Yb's filled 4f levels too high, which narrows the gap of a compound of divalent Yb or closes it.", "r²SCAN can give a metal moments that are too large, or that the real one lacks, and can choose the wrong order."], "caution": "The crystal's structure or ground state is in some doubt; see the notes after the results.", "structure": {"cell": {"a": 5.397, "b": 16.865, "c": 5.402, "beta": 102.53}, "sites": [["Yb", "2a", 0.0955, 0, 0.0126], ["Yb", "2a", 0.3984, 0.2346, 0.9841], ["P", "2a", 0.1326, 0.8636, 0.3616], ["P", "2a", 0.1563, 0.1464, 0.3235], ["P", "2a", 0.1521, 0.7412, 0.2284], ["P", "2a", 0.2099, 0.676, 0.589], ["P", "2a", 0.275, 0.3741, 0.6386], ["P", "2a", 0.2833, 0.3753, 0.2378], ["P", "2a", 0.2895, 0.5623, 0.4106], ["P", "2a", 0.3154, 0.8743, 0.7615], ["P", "2a", 0.3432, 0.0902, 0.6776], ["P", "2a", 0.3589, 0.4969, 0.7712]], "relaxed_in": "r²SCAN", "starting_structure": "a calculated one from the Materials Project"}, "values": {"filled_shells": {"Yb 5d": {"electrons_per_atom": 1.9, "centre_eV": null, "lower_mark_eV": null, "upper_mark_eV": -0.7}, "Yb 4f": {"electrons_per_atom": 13.5, "centre_eV": -0.96, "lower_mark_eV": -1.5, "upper_mark_eV": -0.5}, "P 3p": {"electrons_per_atom": 3.4, "centre_eV": -3.91, "lower_mark_eV": -9.6, "upper_mark_eV": -1.1}}, "states_at_the_fermi_level_per_eV_per_atom": 0.41, "mean_states_per_eV_per_atom_in_ranges_from_the_fermi_level": {"−1.5 to 0 eV": 1.73, "−0.3 to 0 eV": 0.53, "0 to 0.3 eV": 0.42, "0 to 1.5 eV": 0.16}, "shares_at_the_fermi_level_percent": {"Yb 4f": 69, "P 3p": 24, "Yb 5d": 5, "the rest": 3}, "states_at_the_fermi_level_per_eV_per_atom_of_its_element": {"Yb 5d": 0.12, "Yb 4f": 1.69, "P 3p": 0.12}}, "ground_state": {"method": "r²SCAN", "program": "our DFT code", "energy_above_hull_meV_per_atom": 0, "magnetic_order": "ferrimagnetic", "kind_of_order_is_decided_in_this_method": false}, "notes_on_the_results": {"notes": ["Part of Yb 5d lies far down, among the s bands, which pull its lower mark down to −13.3 eV, and can pull its centre too, which comes out at −4.48 eV, so neither is given as a value.", "Within 1.5 eV of the Fermi level the density of states, per eV and atom and averaged over about 0.1 eV, is highest (4.61) at −1.05 eV. It stays above half of that from −1.23 to −0.88 eV. Within 1.5 eV of the Fermi level it is lowest (0.010) at +0.80 eV.", "The remaining notes are on the crystal's structure and ground state.", "The crystal's relaxation moved far from the starting structure.", "Spin–orbit coupling takes the ground state's density of states at the Fermi level from 0.41 to 0.58 per eV per atom. So large a change may come from a sharp peak, and is then unreliable."]}, "run_times": {"this_property": ["Our DFT code, r²SCAN single point with density of states (24 atoms, 147 k-points, 676-point k-mesh for the density of states, spin-polarised): 17 min on 16 vCPUs (AMD EPYC)."]}}